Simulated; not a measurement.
{"formula": "La4BBrCl4", "space_group": "C2/m", "property": "Bader charges", "method": {"name": "r²SCAN+rVV10, with Bader's analysis of the density", "program": "our DFT code", "known_error": "In our tests on over 100 crystals, our DFT code's and VASP's mean charges of an element differed by 0.01 e in the median, and by about 0.3 e at most, in perchlorates, where our DFT code's match a calculation with all the electrons."}, "notes": ["Sites are numbered by element in the order of the structure's list, and are given only where an element's atoms differ by 0.05 e or more.", "A Bader charge is not an oxidation state: in a salt it's usually smaller, and in an alloy it also counts how the atoms share the space.", "Our own script averages the atoms' charges, and gives any maximum of the density on a bond between two like atoms of a non-metal or metalloid to those atoms.", "Electrons between the atoms, as in an electride, count as an atom's unless the density has a maximum there."], "values": {"mean_charges_e": {"La": 1.55, "B": -2.18, "Br": -0.8, "Cl": -0.8}, "charges_of_unlike_sites_e": {"La1": 1.59, "La2": 1.51}, "mean_basin_volumes_Å3": {"La": 24.2, "B": 24.7, "Br": 39.6, "Cl": 33.2}}, "structure": {"cell": {"a": 18.158, "b": 4.132, "c": 8.462, "beta": 109.19}, "sites": [["La", "4i", 0.156, 0, 0.1028], ["La", "4i", 0.5037, 0, 0.2204], ["B", "2a", 0, 0, 0], ["Br", "2c", 0, 0, 0.5], ["Cl", "4i", 0.3321, 0, 0.1399], ["Cl", "4i", 0.3251, 0, 0.6478]], "relaxed_in": "r²SCAN+rVV10", "starting_structure": "a calculated one from the Open Quantum Materials Database"}, "ground_state": {"method": "r²SCAN+rVV10", "program": "our DFT code", "energy_above_hull_meV_per_atom": 39, "magnetic_order": "none"}, "notes_on_the_results": {"notes": ["The basins leave out 2% of the cell, where the density is under 0.001 electrons per bohr³."]}, "run_times": {"this_property": ["Our DFT code, r²SCAN+rVV10 single point with Bader charges (10 atoms, 405 k-points): 27 s on 16 vCPUs (Intel Xeon)."]}}